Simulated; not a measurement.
{"formula": "Tl2CoCr2Se6", "space_group": "C2/m", "property": "Bader charges", "method": {"name": "r²SCAN, with Bader's analysis of the density", "program": "our DFT code", "known_error": "In our tests on over 100 crystals, our DFT code's and VASP's mean charges of an element differed by 0.01 e in the median, and by about 0.3 e at most, in perchlorates, where our DFT code's match a calculation with all the electrons."}, "notes": ["A Bader charge is not an oxidation state: in a salt it's usually smaller, and in an alloy it also counts how the atoms share the space.", "Our own script averages the atoms' charges, and gives any maximum of the density on a bond between two like atoms of a non-metal or metalloid to those atoms.", "Electrons between the atoms, as in an electride, count as an atom's unless the density has a maximum there.", "The values leave out spin–orbit coupling.", "The remaining notes are on the crystal's structure and ground state.", "Without a U, r²SCAN can turn an insulating sulfide or selenide with moments into a metal, as r²SCAN did GaV₄S₈ in our tests, though most such metals had no gap in HSE06 either.", "r²SCAN can give a metal moments that are too large, or that the real one lacks, and can choose the wrong order."], "values": {"mean_charges_e": {"Tl": 0.6, "Co": 0.65, "Cr": 1.24, "Se": -0.72}, "mean_basin_volumes_Å3": {"Tl": 29.5, "Co": 10.5, "Cr": 10.7, "Se": 27.6}}, "structure": {"cell": {"a": 6.345, "b": 11.007, "c": 7.8, "beta": 107.15}, "sites": [["Tl", "4g", 0, 0.1693, 0], ["Co", "2c", 0, 0, 0.5], ["Cr", "4h", 0, 0.3291, 0.5], ["Se", "4i", 0.2572, 0, 0.3249], ["Se", "8j", 0.2259, 0.1593, 0.6791]], "relaxed_in": "r²SCAN", "starting_structure": "a calculated one from the Alexandria database"}, "ground_state": {"method": "r²SCAN", "program": "our DFT code", "energy_above_hull_meV_per_atom": 41, "magnetic_order": "ferromagnetic"}, "run_times": {"this_property": ["Our DFT code, r²SCAN single point with Bader charges (11 atoms, 384 k-points, spin-polarised): 92 s on 16 vCPUs (Intel Xeon)."]}}